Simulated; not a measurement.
{"material": "amorphous C₅₇B₃₅Si₈ at 2.946 g/cm³", "nominal_atomic_percent": {"B": 35.0, "C": 57.0, "Si": 8.0}, "how_its_cells_were_made": "Learned potentials (NEPs) cooled 6 melts of about 100 atoms (starting temperature 4200 to 4700 K) at 9.4 to 150 K/ps, at the stated density. Of several coolings of each, the amorphous one of lowest energy was annealed by the learned potential PET-MAD. The amorphous ones were 3 from NEP89 and 3 from the NEP fitted to PBEsol. VASP, in r²SCAN+rVV10 without spin, then relaxed each glass's atoms at 0 K. Springs hindered gas molecules from forming while it was hot. The density is an input. So fast a quench leaves far more dangling bonds than a real film has, and the composition may really crystallise or unmix.", "cell": "Number 2 of 6. One cell's values scatter about the glass's.", "atoms_in_the_cell": {"B": 36, "C": 58, "Si": 8}, "structure": {"method": "A learned potential's quench, last relaxed in r²SCAN+rVV10 by our DFT code.", "cubic_cell_side_angstrom": 9.04, "positions_angstrom": {"B": [[5.93, 5.55, 8.92], [8.92, 2.0, 7.61], [8.39, 2.47, 5.29], [6.35, 1.44, 3.15], [8.53, 4.15, 2.52], [8.86, 1.82, 2.26], [1.88, 0.71, 7.3], [4.26, 8.5, 2.68], [1.49, 3.4, 1.02], [1.45, 0.86, 0.93], [5.09, 8.19, 8.27], [2.64, 8.22, 4.1], [4.44, 3.63, 0.12], [0.38, 8.51, 7.56], [5.41, 6.79, 6.89], [6.41, 5.15, 3.78], [0.56, 6.14, 6.37], [1.01, 8.43, 2.86], [8.97, 8.84, 0.27], [5.6, 1.37, 1.67], [5.3, 5.86, 2.35], [3.66, 6.4, 5.16], [2.28, 1.95, 5.54], [3.34, 0.27, 0.39], [7.95, 6.75, 8.04], [8.07, 2.78, 3.67], [3.62, 6.51, 0.5], [4.6, 2.1, 4.45], [2.2, 7.26, 1.65], [5.13, 4.63, 5.07], [0.63, 3.95, 5.84], [2.86, 1.42, 2.6], [1.13, 2.61, 3.43], [6.97, 0.25, 2.14], [1.19, 5.87, 8.86], [5.94, 3.04, 2.47]], "C": [[7.91, 1.09, 3.22], [2.0, 0.41, 3.62], [1.25, 8.45, 1.33], [6.47, 8.21, 8.94], [7.35, 4.28, 7.02], [6.58, 7.75, 3.62], [6.82, 4.34, 8.47], [6.64, 8.72, 6.28], [6.53, 2.4, 0.98], [6.54, 6.51, 2.88], [5.08, 3.14, 5.44], [1.33, 1.39, 4.47], [4.56, 5.67, 6.15], [2.12, 3.54, 5.52], [5.51, 8.63, 3.61], [5.94, 2.01, 7.79], [6.38, 6.8, 8.2], [2.3, 1.29, 8.72], [8.1, 4.62, 0.18], [3.5, 2.65, 3.44], [2.25, 5.9, 0.91], [2.35, 2.75, 8.79], [3.28, 0.99, 6.32], [4.1, 0.68, 1.69], [7.56, 7.52, 5.79], [7.47, 8.37, 1.02], [0.4, 0.86, 6.75], [3.91, 4.13, 1.43], [7.06, 3.93, 3.03], [4.48, 3.62, 2.72], [3.45, 5.89, 3.67], [8.68, 7.3, 6.77], [3.06, 7.74, 5.51], [5.97, 3.12, 8.87], [8.59, 3.28, 6.77], [8.5, 1.39, 8.93], [8.05, 2.32, 1.0], [6.77, 0.75, 5.31], [1.69, 5.87, 7.38], [4.71, 4.91, 3.51], [8.05, 0.4, 4.54], [0.09, 5.24, 5.24], [5.6, 0.88, 4.38], [9.02, 7.4, 3.37], [2.45, 4.6, 1.67], [5.21, 8.34, 6.65], [1.4, 2.08, 1.91], [8.77, 3.65, 0.93], [4.76, 5.48, 0.92], [3.66, 7.85, 8.74], [3.39, 3.42, 8.03], [2.31, 4.93, 3.22], [3.92, 8.78, 6.05], [3.21, 7.3, 2.9], [7.91, 7.95, 4.34], [0.12, 1.08, 5.29], [8.67, 5.96, 0.14], [2.3, 3.59, 3.94]], "Si": [[0.57, 5.57, 3.54], [7.31, 5.56, 5.62], [3.0, 4.7, 6.78], [2.35, 7.6, 7.38], [8.06, 6.85, 1.81], [7.05, 0.58, 7.93], [6.63, 2.75, 6.25], [4.35, 2.3, 6.96]]}}, "density": {"method": "It's an input.", "g_per_cm3": 2.95}, "pressure": {"method": "The static pressure at that density, in r²SCAN+rVV10 by our DFT code.", "known_error": "It was within 1.5 GPa of VASP's in 19 films. It depends on the quench, and isn't a prediction of a deposited film's stress.", "caution": "Some of these results are doubtful; see the notes after them.", "gpa": 13.0, "notes_on_the_results": {"caution": ["At this density the quenched network is strongly compressed, so the values below aren't those of a film that is free of stress."]}}, "thermal_conductivity": {"method": "Calculated by the harmonic theory of Allen and Feldman, in r²SCAN+rVV10 without spin, by our plane-wave PAW DFT code. That relaxed the cell's atoms again at its volume, to 0.003 eV/Å, and found its force constants by perturbation theory, at 500 eV and the k-point (¼, ¼, ¼). They were interpolated to 4×4×4 wavevectors. The long-ranged forces of the Born charges are left out in this cell, where the filled and empty levels at that k-point, which may be a defect's, lie within 0.5 eV, and the levels there are smeared by 0.05 eV. A mode's diffusivity sums its couplings to the others by the heat flux, and we gave that sum's delta function a Gaussian's standard deviation of 2.4 meV, which is four spacings of the lower half of the modes. The modes have Bose–Einstein statistics, and the structure is frozen at every temperature. Anharmonicity, the long free paths of sound waves, any electrons' heat and a film's interfaces are left out.", "known_error": "It failed its check, and can read far too low. For 17 films of silicon nitride, silicon and carbon at room temperature, it gave a median 0.7 of the measured value, and 0.4 to 1.0 for eight in ten. It told them apart no better than one constant does. Hydrogenated silicon came out at a third of the measured value, and a bulk diamond-like carbon at under a tenth. Three carbon films read 0.8 to 1.5 at room temperature, and 0.4 to 0.9 at 100 K.", "cautions": ["Some of these results are doubtful; see the notes after them."], "at_300_k_w_per_m_k": 1.74, "along_x_y_and_z_at_300_k_w_per_m_k": [1.67, 1.84, 1.69], "by_temperature_w_per_m_k": {"100 K": 0.472, "150 K": 0.851, "200 K": 1.2, "250 K": 1.5, "300 K": 1.74, "400 K": 2.07, "500 K": 2.28, "600 K": 2.42}, "notes_on_the_results": {"cautions": ["In this cell, halving or doubling the Gaussian changes the value at 300 K by 12%.", "In this cell, halving or doubling the Gaussian changes the value at 100 K by 37%."]}}, "run_times": ["r²SCAN+rVV10 relaxation, perturbation theory and Allen–Feldman sums in our DFT code (102 atoms): 336 s on 16 vCPUs (AMD EPYC)."]}